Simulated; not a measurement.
{"formula": "Ti0.5Zn0.5NiSb", "space_group": "F-43m", "property": "random alloy", "of": {"alloy": "Ti1-xZnxNiSb", "x": 0.5}, "method": {"name": "r²SCAN on a special quasirandom cell of 60 atoms, at 0 K and without the entropy of mixing; the gap is HSE06's without spin–orbit coupling, from that cell's highest filled level to its lowest empty one", "program": "The DFT code, and icet 4.0 for the arrangement", "known_error": "In our tests on eight compounds of Cr, Fe, Co or Ni without moments, HSE06's gap was always wider than the measured one, by 0.5 to 2.3 eV, about as much as it lay above plain r²SCAN's."}, "notes": ["The gap is that of one small arrangement, whose outermost levels may lie on a few atoms, so it can differ in a larger cell.", "The cell's spins were started in the antiferromagnetic order that was found for TiNiSb. No other start was tried, so a lower state may exist, and a real alloy's spins may be disordered. The mixing energy is taken from each end member's own lowest state, which for NiZnSb has no moments.", "r²SCAN can choose the wrong magnetic order for an end member, or give one to a crystal that really has none.", "Spin–orbit coupling is left out, which may narrow the gap.", "The distances are means over each shared site's 4 nearest atoms."], "structure": {"cell": {"a": 5.904}, "sites": [[{"Ti": 0.5, "Zn": 0.5}, "4a", 0, 0, 0], ["Ni", "4c", 0.25, 0.25, 0.25], ["Sb", "4b", 0.5, 0.5, 0.5]], "relaxed_in": "r²SCAN", "starting_structure": "one between the relaxed TiNiSb and NiZnSb, both begun in the structure of TiNiSb, which is a measured one from the Crystallography Open Database"}, "values": {"band_gap_eV": 0.27, "mixing_energy_meV_per_atom": -60.8, "interaction_parameter_eV_per_shared_site": -0.73, "formation_energy_eV_per_atom": -0.46, "net_spin_moment_μB_per_atom": 0.0, "density_g_per_cm3": 7.65, "volume_Å3_per_atom": 17.15, "volume_above_vegards_law_percent": 0.2, "mean_nearest_neighbour_distances_Å": {"Ti–Ni": 2.53, "Zn–Ni": 2.59}}, "ground_state": {"method": "r²SCAN", "program": "dft", "energy_above_hull_meV_per_atom": 12}, "notes_on_the_results": {"notes": ["Among measured and predicted phases the hull is of TiNi2ZnSb2 (P-4m2), and lies 73 meV per atom below the end members in this structure, from which the mixing energy is taken.", "The cell ended with next to no moment.", "The structure is the supercell's average, in TiNiSb's symmetry, and the atoms lie up to 0.14 Å from its sites. A learned potential took the relaxation's first steps, and DFT finished it.", "The formation energy is relative to ω-Ti (lower in r²SCAN than its usual form), hcp Zn, ferromagnetic fcc Ni and rhombohedral Sb.", "The crystal lies 12 meV per atom above another structure of this formula, one from our own calculations in space group P-4m2. That structure has a formation energy of −0.472 eV per atom and 17.1 Å³ per atom, and is listed with 6 atoms in its primitive cell. On its own mesh of k-points, that structure's gap is 0.1 eV in r²SCAN (a full calculation, which looks between those k-points, may find it up to 1 eV narrower, or closed)."]}, "run_times": {"this_property": ["r²SCAN single point, 8 runs: from 4 s (3 atoms, 6×6×6 k-mesh, spin-polarised) to 20 s (6 atoms, 512 k-points, spin-polarised, light settings) on 4 vCPUs (AMD EPYC), summing to 78 s.", "r²SCAN single point (6 atoms, 2,048 k-points, spin-polarised): 18 s on 16 vCPUs (AMD EPYC).", "r²SCAN relaxation, 4 runs: from 8 s (3 atoms, 9×9×9 k-mesh, 4 steps) to 2.9 min (6 atoms, 2,048 k-points, spin-polarised, 5 steps) on 4 vCPUs, summing to 4.0 min.", "r²SCAN single point with band energies (6 atoms, 2,048 k-points, bands at 213 k-points, spin-polarised): 50 s on 4 vCPUs (Intel Xeon 6975P-C).", "r²SCAN single point with density of states (6 atoms, 196 k-points, 1,568-point k-mesh for the density of states, spin-polarised): 20 s on 4 vCPUs (AMD EPYC 9R45).", "r²SCAN+SOC single point with density of states (6 atoms, 196 k-points, 1,568-point k-mesh for the density of states): 4.8 min on 4 vCPUs (AMD EPYC 9R45).", "The learned potential PET-OMat, first guess at the structure, which DFT may not use (3 atoms): 10 s on 4 vCPUs (AMD EPYC).", "r²SCAN single point, 5 runs (3 atoms): from 6 s (1,024 k-points, light settings) to 10 s (6×6×6 k-mesh, spin-polarised) on 4 vCPUs (Intel Xeon), summing to 41 s.", "r²SCAN single point (60 atoms, 100 k-points): 4.9 min on 16 vCPUs (Intel Xeon).", "r²SCAN relaxation, 4 runs (3 atoms): from 7 s (7×7×7 k-mesh, 2 steps) to 19 s (16×16×16 k-mesh, 4 steps) on 4 vCPUs (Intel Xeon), summing to 43 s.", "r²SCAN relaxation, 2 runs (60 atoms, 48 k-points, spin-polarised, 4 steps): 9.4 to 12 min each on 16 vCPUs (Intel Xeon).", "r²SCAN single point with band energies (3 atoms, 1,024 k-points, bands at 145 k-points): 10 s on 4 vCPUs (Intel Xeon).", "r²SCAN single point with band energies, 3 runs (60 atoms, 24 k-points): from 2.3 min (bands at 30 k-points) to 4.6 min (bands at 92 k-points) on 16 vCPUs (Intel Xeon), summing to 11 min.", "The learned potential PET-OMat, relaxations of the shaken end members, with the choice of their supercell (60 atoms): 22 s on 4 vCPUs (Intel Xeon).", "icet and the learned potential PET-OMat, search for a special quasirandom structure, and its relaxation to start DFT from (60 atoms): 20 s on 4 vCPUs (Intel Xeon).", "HSE06 single point with band energies, 2 runs (60 atoms, 4 k-points): 2.8 min (bands at 3 k-points) and 14 min (bands at 14 k-points) on 32 vCPUs (Intel Xeon).", "Together these used 20 vCPU-hours.", "Of these, the runs added for a random alloy's supercell (methods run: r²SCAN, a learned potential, HSE06) used 20 vCPU-hours.", "A calculation may also rest on runs that weren't added for it.", "Its runs, timed or not, include those on its pure end members."]}}